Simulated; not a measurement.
{"title": "SbCl₃(g) → SbCl₂* + Cl*, at an adatom and the nearest rest atom (bare Ge and bare Ge) on Ge(111)-2×2 with adatoms", "sort": "dissociative adsorption", "process": "epitaxy on Ge from the vapour, or its doping, pretreatment or contamination", "equation": "SbCl₃(g) → SbCl₂* + Cl*", "surface": "Ge(111)-2×2 with adatoms: one adatom over a second-layer atom (the T4 site) and one rest atom in each 2×2 unit, as a model of the clean face's larger reconstruction. It is clean. The site is an adatom and the nearest rest atom (Ge and Ge), which are bare. In the equation, * marks a group on the surface.", "molecules": ["antimony trichloride"], "series": [{"series": "dissociative adsorption, as the reaction changes (crystal: Ge; face: (111)-2×2 with adatoms; cover of the other sites: none; at an adatom and the nearest rest atom (bare Ge and bare Ge))", "what_changes": "the reaction", "here": "SbCl₃(g) → SbCl₂* + Cl*"}, {"series": "dissociative adsorption, as the crystal changes (reaction: SbCl₃(g) → SbCl₂* + Cl*; face: (111)-2×2 with adatoms; cover of the other sites: none; site: an adatom and the nearest rest atom)", "what_changes": "the crystal", "here": "Ge, at an adatom and the nearest rest atom (bare Ge and bare Ge)"}], "method": {"slab": "The slab has 8 atomic layers, and was built at the bulk's r²SCAN+rVV10 lattice constants. Its lowest two layers are held, as is the underside's ending of H. The top's reconstruction and cover were chosen, and weren't tested against others. For this record DFT relaxed all but the 36 held atoms of the slab's 111 (Ge₉₉H₁₂), in a periodic cell of 13.86 by 13.86 Å at 60° (1.66 nm²) that is 32.5 Å high.", "dft": "Plane-wave PAW DFT in our DFT code, with a cutoff of 510 eV (around which the plane waves fade out), a 2×2 mesh of k-points shifted from Γ by 0.5 and 0.5 of a step, Gaussian smearing of 0.02 eV and a dipole correction. Each gas is one molecule in a box, at the same cutoff. Structures were converged on r²SCAN+rVV10's own forces, to 0.03 eV/Å unless a doubt says otherwise, by our optimiser, in which a learned potential only chooses the next point. Each energy is then a single point with a search for lower electronic states, magnetic ones included. The values in HSE06-D3(BJ), rev-vdW-DF2 and RPBE are such single points on r²SCAN+rVV10's structures, and not those methods' own minima or saddles. RPBE has no dispersion term, so can put a state that dispersion binds, as it does a large adsorbed molecule, far too high.", "search": "Paths were searched with the potential PET-MAD (PET-MAD-S 1.6, learned from r²SCAN without spin), with D3(BJ) added. From 4 choices of reacting atoms it relaxed 112 poses with the bonds half made, tried to climb from 19 of them to saddles, and drove the bonds from 10 other starts, and found 9 paths, repeats included. The choices were of these sorts: SbCl₂ goes to the Ge adatom and Cl to the Ge rest atom; SbCl₂ goes to the Ge rest atom and Cl to the Ge adatom. One of the lowest paths was then tried in DFT. A lower path, or another reaction altogether, may exist. Any barrier between the gas and the path's start wasn't searched for in DFT.", "zero_point_terms": "They are harmonic, from the vibrations of 13 atoms at and around the reacting bonds, with all the others held. Each is for r²SCAN+rVV10's own states, and needn't suit a method whose value is between others."}, "known_errors": ["This sort of step missed our check against measurements. Against 3 measured activation energies of hydrides' and HCl's sticking on Si(001) and Ge(001), with zero-point terms added and the lowest of our mechanisms for each, r²SCAN+rVV10 was off by 0.33 eV on average (98% of their mean size), and too low in each. On the same structures the error was 0.26 eV (77%) in HSE06-D3(BJ), 0.21 eV (62%) in rev-vdW-DF2, 0.19 eV (57%) in RPBE. An apparent activation energy of sticking is only a rough measure of the saddle's energy from the gas.", "In 94 random steps of this kind, a second search with two to four times the tries found a path more than 0.1 eV lower, or one with no barrier, in 6, where barriers averaged 1.0 eV. Six slower ones hadn't ended, and neither search can find a mechanism that wasn't among its routes.", "On our structures, mostly of non-metals, VASP's single points repeated 133 of r²SCAN+rVV10's barriers to 0.008 eV on average (1% of their mean size), and 159 reaction energies to 0.012 eV (1%). A finer k-mesh moved such values by under 0.01 eV on average (under 1%), and by 0.17 eV at most.", "Energies are electronic ones, extrapolated to no smearing, with no zero-point, thermal or entropy terms and no spin–orbit coupling. They hold for this slab and coverage, and the slab's size wasn't varied for this case."], "reacting_bonds": {"site_and_mechanism": "SbCl₂ goes to the Ge rest atom and Cl to the Ge adatom", "bonds_to_form": ["Sb112–Ge3", "Cl113–Ge110"], "bonds_to_break": ["Sb112–Cl113"]}, "outcome": "No barrier was found along this path. DFT followed it downhill to the reacted state. It starts 0.22 eV below the reactants apart, with the gas's nearest atom 4.4 Å from one of the surface's. The gas can also stay whole, as the adsorbed complex, and the barrier from that is unknown.", "values": [{"quantity": "barrier from the path's start to its end", "definition": "No saddle was found, in r²SCAN+rVV10. The other methods didn't test that.", "eV": {"r²SCAN+rVV10": 0.0}}, {"quantity": "adsorption energy", "definition": "The energy of the adsorbed complex less that of the reactants apart. It's negative where the gas binds, before it reacts. Only places near the reacting sites were searched.", "eV": {"r²SCAN+rVV10": -0.74, "HSE06-D3(BJ)": -1.05, "rev-vdW-DF2": -0.74, "RPBE": 0.04}, "agreement": "The slab's 3 methods with dispersion agree on the sign, and span 0.31 eV, or 42% of r²SCAN+rVV10's value. RPBE, without dispersion, has the opposite sign to r²SCAN+rVV10.", "zero_point_term_to_add_eV": {"r²SCAN+rVV10": 0.0}}, {"quantity": "reaction energy", "definition": "The energy of the path's end less that of the reactants apart. It's negative where the step releases energy. The product is the minimum in which this path ends, and may not be the lowest.", "eV": {"r²SCAN+rVV10": -1.68, "HSE06-D3(BJ)": -2.04, "rev-vdW-DF2": -1.38, "RPBE": -0.65}, "agreement": "The slab's 3 methods with dispersion agree on the sign, and span 0.66 eV, or 39% of r²SCAN+rVV10's value. RPBE, without dispersion, has the same sign as r²SCAN+rVV10.", "zero_point_term_to_add_eV": {"r²SCAN+rVV10": 0.03}}], "notes": ["A separate search over sites and conformers found no product of this equation alone that lies more than 0.05 eV below this path's."], "states": {"about": "All of these are r²SCAN+rVV10's, unless a key names another method. An atom's number is its place in the cell, and a bonded neighbour is any atom within about 1.3 times the sum of the covalent radii, which at a saddle can be a mere contact. Energies count from the surface before the step, with any arriving gas far away. Bader's charges are left out where their basins were doubtful, and on a slab with covalent bonds between like atoms, where their signs can mislead. Löwdin's are on another scale, and are too positive by the electrons that their orbitals miss, as their mean shows. A slab's gap and edges are those of the whole thin slab at its k-points, surface states and underside included, so they aren't the material's own. Those points omit Γ, so they can overstate even the slab's gap, and serve only to compare states. Where a molecule has no bound empty level, its LUMO is a state of its box. The dipole is the whole cell's, and is positive where its positive end is on top.", "in_order": [{"state": "the surface before the step", "is": "a minimum", "bonded_neighbours_Å": {"Ge3": "Ge14 2.48, Ge17 2.48, Ge15 2.48", "Ge110": "Ge16 2.59, Ge2 2.62, Ge4 2.63, Ge6 2.63"}, "loewdin_charges_e": {"Ge3": -0.09, "Ge110": 0.11, "mean of all atoms": 0.03}, "gap_eV": {"r²SCAN+rVV10": 0.6, "HSE06-D3(BJ)": 0.87}, "band_edges_from_the_vacuum_eV": {"r²SCAN+rVV10": {"highest_filled": -4.81, "lowest_empty": -4.21}, "HSE06-D3(BJ)": {"highest_filled": -4.88, "lowest_empty": -4.0}}, "dipole_e_Å": -0.27}, {"state": "the arriving gas", "is": "a molecule of SbCl₃", "lengths_Å": {"Sb112–Cl113": 2.34}, "bonded_neighbours_Å": {"Sb112": "Cl114 2.34, Cl113 2.34, Cl115 2.34", "Cl113": "Sb112 2.34"}, "loewdin_charges_e": {"Sb112": 1.09, "Cl113": -0.29, "mean of all atoms": 0.05}, "homo_lumo_gap_eV": {"r²SCAN+rVV10": 5.18, "HSE06-D3(BJ)": 5.82}}, {"state": "the adsorbed complex", "is": "a minimum off the path, the lowest that was found with the gas whole, which may lie at another site", "energy_eV": -0.74, "lengths_Å": {"Sb112–Cl113": 2.38, "Sb112–Ge3": 3.42, "Sb112–Ge14": 3.46}, "bonded_neighbours_Å": {"Ge3": "Ge15 2.48, Ge17 2.48, Ge14 2.48", "Ge14": "Ge26 2.47, Ge3 2.48, Ge2 2.51, Ge12 2.51", "Sb112": "Cl115 2.38, Cl113 2.38, Cl114 2.40", "Cl113": "Sb112 2.38"}, "loewdin_charges_e": {"Ge3": -0.14, "Ge14": 0.02, "Sb112": 1.05, "Cl113": -0.3, "mean of all atoms": 0.03}, "gap_eV": {"r²SCAN+rVV10": 0.56, "HSE06-D3(BJ)": 0.83}, "dipole_e_Å": -0.85}, {"state": "the path's start", "is": "no minimum, but the point from which DFT's free relaxation began, as the potential's search placed it", "energy_eV": -0.22, "lengths_Å": {"Sb112–Ge3": 4.65, "Cl113–Ge110": 4.7, "Sb112–Cl113": 2.35}}, {"state": "the path's end", "is": "a minimum", "energy_eV": -1.68, "lengths_Å": {"Sb112–Ge3": 2.67, "Cl113–Ge110": 2.2, "Sb112–Cl113": 4.26}, "bonded_neighbours_Å": {"Ge3": "Ge14 2.43, Ge17 2.43, Ge15 2.43, Sb112 2.67", "Ge110": "Cl113 2.20, Ge6 2.61, Ge2 2.62, Ge4 2.65, Ge16 2.85", "Sb112": "Cl115 2.37, Cl114 2.38, Ge3 2.67", "Cl113": "Ge110 2.20"}, "loewdin_charges_e": {"Ge3": -0.04, "Ge110": 0.3, "Sb112": 0.8, "Cl113": -0.25, "mean of all atoms": 0.03}, "gap_eV": {"r²SCAN+rVV10": 0.54, "HSE06-D3(BJ)": 0.81}, "dipole_e_Å": -0.62}]}, "structures": {"about": "Positions in Å of the reacting groups and the atoms that hold them, with the vacuum along +z. The slab is periodic in its plane, so two bonded atoms may be printed a cell apart. The minima and saddles are r²SCAN+rVV10's.", "the path's start": "Ge2 9.30 0.09 18.04; Ge3 5.78 2.00 18.77; Ge4 12.60 2.00 18.03; Ge6 9.29 3.92 18.05; Ge14 6.85 0.15 17.51; Ge15 3.64 2.01 17.52; Ge16 10.39 2.02 16.88; Ge17 6.85 3.86 17.52; Ge110 10.41 2.01 19.48; Sb112 7.73 1.74 22.99; Cl113 9.78 1.83 24.13; Cl114 6.38 1.38 24.87; Cl115 7.40 4.06 22.83", "the path's end": "Ge2 9.36 0.17 18.10; Ge3 5.79 2.00 18.17; Ge4 12.49 2.00 18.11; Ge6 9.36 3.85 18.11; Ge14 6.95 0.01 17.42; Ge15 3.46 2.01 17.47; Ge16 10.39 2.01 16.82; Ge17 6.95 4.01 17.46; Ge110 10.35 2.01 19.67; Sb112 6.03 1.80 20.83; Cl113 10.15 1.99 21.87; Cl114 3.69 1.96 21.23; Cl115 6.56 4.08 21.17"}, "run_times": ["relaxations with the learned potential PET-MAD and D3(BJ) (111 atoms): 57 s on 8 vCPUs (AMD EPYC).", "search for the step's paths with the learned potential PET-MAD and D3(BJ) (115 atoms): 1,925 s on 16 vCPUs (Intel Xeon).", "r²SCAN+rVV10 relaxation in our DFT code, with the learned potential PET-MAD choosing the steps, 7 runs (111 to 115 atoms): 125 to 1,243 s each on 16 vCPUs (AMD EPYC, Intel Xeon).", "r²SCAN+rVV10 single point in our DFT code, with a search for lower electronic states, 9 runs (111 to 115 atoms): 503 to 1,528 s each on 16 vCPUs (AMD EPYC, Intel Xeon, Intel Xeon 6975P-C).", "r²SCAN+rVV10 relaxation of a molecule in our DFT code, with the learned potential PET-MAD choosing the steps (4 atoms): 27 s on 8 vCPUs (Intel Xeon).", "r²SCAN+rVV10 single point of a molecule in our DFT code, with a search for lower electronic states (4 atoms): 29 s on 8 vCPUs (AMD EPYC).", "r²SCAN+rVV10 search for saddles and their ends in our DFT code, with the learned potential PET-MAD choosing the steps (115 atoms): 827 s on 16 vCPUs (AMD EPYC).", "rev-vdW-DF2 single point of a molecule in our DFT code, with a search for lower electronic states (4 atoms): 31 s on 8 vCPUs (Intel Xeon).", "RPBE single point of a molecule in our DFT code, with a search for lower electronic states (4 atoms): 16 s on 8 vCPUs (Intel Xeon).", "HSE06-D3(BJ) single point of a molecule in our DFT code, with a search for lower electronic states (4 atoms): 40 s on 8 vCPUs (Intel Xeon).", "rev-vdW-DF2 single point in our DFT code, with a search for lower electronic states (111 atoms): 736 s on 16 vCPUs (Intel Xeon).", "RPBE single point in our DFT code, with a search for lower electronic states (111 atoms): 1,176 s on 16 vCPUs (Intel Xeon).", "HSE06-D3(BJ) single point in our DFT code, with a search for lower electronic states (111 atoms): 895 s on 32 vCPUs (Intel Xeon).", "rev-vdW-DF2 single points on 2 structures in our DFT code, with a search for lower electronic states (115 atoms): 957 s on 16 vCPUs (AMD EPYC).", "RPBE single points on 2 structures in our DFT code, with a search for lower electronic states (115 atoms): 808 s on 16 vCPUs (AMD EPYC).", "HSE06-D3(BJ) single points on 2 structures in our DFT code, with a search for lower electronic states (115 atoms): 76 s on one H100.", "r²SCAN+rVV10 force constants by finite differences in our DFT code, 3 runs (111 to 115 atoms): 2,608 to 4,110 s each on 16 vCPUs (AMD EPYC, AMD EPYC 9755, Intel Xeon).", "r²SCAN+rVV10 force constants by finite differences in our DFT code (4 atoms): 115 s on 8 vCPUs (Intel Xeon).", "search for the lowest product with the learned potential PET-MAD and D3(BJ) (115 atoms): 460 s on 16 vCPUs (AMD EPYC)."]}